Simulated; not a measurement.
{"formula": "Ba2BiSbO6", "space_group": "R-3", "property": "Seebeck coefficient against doping and temperature", "of": {"carriers": "electrons"}, "method": {"name": "Boltzmann equation at a constant relaxation time, on HSE06's bands with spin–orbit coupling, as our own script fitted them to its levels and r²SCAN's", "program": "The DFT code and BoltzTraP2 26.3.1", "known_error": "In our only tests with gaps over 1 eV in r²SCAN, on three oxides and TiCoSb, whose gaps reach 2.2 eV, it fell short of all 14 measured coefficients, typically by a third."}, "notes": ["BoltzTraP2 interpolated the bands from 478 k-points that symmetry leaves distinct, and misses further points near the edges by about 1 meV.", "Each mass is that of one parabolic band with as many electrons and the same conductivity or Seebeck coefficient.", "The values without an axis are for grains of all orientations side by side.", "While one sign of carrier conducts, the coefficient depends on how the relaxation time changes with energy, and not on its length. The second set of values has scattering in proportion to the density of states, which in doped crystals missed measurements by more, nearly always falling short, and sometimes had the wrong sign.", "Doping only moves the Fermi level in the static crystal's bands, which is crude at 10²¹ per cm³. Phonon drag and polarons are left out, and whether the crystal can be so doped or so heated isn't calculated.", "The remaining notes are on the crystal's structure and ground state.", "With spin–orbit coupling a gap in r²SCAN is usually too narrow, so it needn't be nearer the real one than the gap without."], "structure": {"cell": {"a": 6.08, "c": 14.73}, "sites": [["Ba", "6c", 0, 0, 0.251], ["Bi", "3a", 0, 0, 0], ["Sb", "3b", 0, 0, 0.5], ["O", "18f", 0.027, 0.4679, 0.2448]], "relaxed_in": "r²SCAN", "starting_structure": "a measured one from the Crystallography Open Database"}, "values": {"net_doping_per_cm3": [1e+18, 1e+19, 1e+20, 1e+21], "seebeck_coefficient_microvolt_per_K": {"300 K": [-471, -276, -114, -40], "600 K": [-578, -382, -200, -76], "900 K": [-646, -448, -258, -105]}, "seebeck_coefficient_with_scattering_by_density_of_states_microvolt_per_K": {"300 K": [-414, -222, -63, -6], "600 K": [-504, -307, -126, -20], "900 K": [-562, -364, -175, -41]}, "seebeck_coefficient_by_axis_microvolt_per_K": {"a": {"300 K": [-471, -277, -115, -41], "600 K": [-580, -384, -202, -77], "900 K": [-648, -451, -261, -106]}, "c": {"300 K": [-470, -276, -113, -37], "600 K": [-575, -378, -196, -72], "900 K": [-640, -443, -253, -101]}}, "conductivity_over_relaxation_time_1e18_per_ohm_m_s": {"300 K": [0.071, 0.7, 6.8, 53], "600 K": [0.066, 0.66, 6.3, 50], "900 K": [0.059, 0.59, 5.7, 46]}, "conductivity_over_relaxation_time_by_axis_1e18_per_ohm_m_s": {"a": {"300 K": [0.068, 0.68, 6.6, 53], "600 K": [0.064, 0.64, 6.2, 50], "900 K": [0.058, 0.58, 5.7, 47]}, "c": {"300 K": [0.075, 0.75, 7.2, 52], "600 K": [0.069, 0.69, 6.6, 49], "900 K": [0.061, 0.61, 5.9, 45]}}, "fermi_level_above_the_conduction_band_bottom_eV": {"300 K": [-0.08, -0.01, 0.08, 0.31], "600 K": [-0.21, -0.09, 0.05, 0.29], "900 K": [-0.38, -0.2, 0.0, 0.27]}, "conductivity_mass_in_electron_masses": {"300 K": [0.4, 0.4, 0.42, 0.54], "600 K": [0.43, 0.43, 0.45, 0.57], "900 K": [0.48, 0.48, 0.49, 0.61]}, "seebeck_mass_in_electron_masses": {"300 K": [0.84, 0.84, 0.91, 1.3], "600 K": [0.97, 0.97, 1.0, 1.3], "900 K": [1.1, 1.1, 1.1, 1.3]}, "highest_power_factor_over_relaxation_time_1e10_W_per_m_K2_s": {"300 K": 9.8, "600 K": 32, "900 K": 54}, "doping_at_that_power_factor_per_cm3": {"300 K": 4e+20, "600 K": 4e+20, "900 K": 5e+20}, "seebeck_coefficient_at_that_power_factor_microvolt_per_K": {"300 K": -64, "600 K": -112, "900 K": -140}, "with_a_coefficient_of_at_least_100_microvolt_per_K": {"highest_power_factor_over_relaxation_time_1e10_W_per_m_K2_s": {"300 K": 9.0}, "doping_at_that_power_factor_per_cm3": {"300 K": 1e+20}, "seebeck_coefficient_at_that_power_factor_microvolt_per_K": {"300 K": -102}}, "gap_of_these_bands_eV": 2.58}, "ground_state": {"method": "r²SCAN", "program": "dft", "energy_above_hull_meV_per_atom": 0, "magnetic_order": "none"}, "notes_on_the_results": {"notes": ["The bands are r²SCAN's, corrected by a fit to HSE06's own levels at 49 k-points. Near the edges the fit misses a point that is left out of it by about 1 meV, on average.", "The bands have a gap of 2.58 eV, against a gap of 2.07 eV in r²SCAN with spin–orbit coupling.", "Within 0.3 eV of their bottom, the conduction bands have minima at the zone-boundary point k = (0.5, 0, 0.5) (3 valleys), at the zone-boundary point k = (0, 0, 1.5) (one valley, 0.11 eV higher) and at Γ (one valley, 0.16 eV higher). Here k is in the reciprocal axes of the conventional cell. Valleys with a barrier of under 15 meV between them count as one.", "The highest power factor is sought among the dopings of 10¹⁷ to 10²¹ per cm³ that give the coefficient the carriers' own sign, and leave the Fermi level within 0.5 eV of the gap. At 300 K its coefficient is under 100 μV/K in size, so the carriers' own conduction of heat would leave a poor thermoelectric.", "The remaining notes are on the crystal's structure and ground state.", "Without spin–orbit coupling, a wide gap in r²SCAN of an oxide of Bi is typically within about 10% of the measured edge of absorption."]}, "run_times": {"this_property": ["r²SCAN+SOC single point with band energies, 6 runs (10 atoms, 4×4×4 k-mesh): from 6 s (bands at 6 k-points) to 25 s (bands at 132 k-points) on 16 vCPUs (AMD EPYC), summing to 1.8 min.", "Gaussian-process model of a hybrid's correction to the bands, 3 runs: 1 to 2 s each on 4 vCPUs (AMD EPYC), summing to 4 s.", "HSE06+SOC single point with band energies, 2 runs (10 atoms, 3×3×3 k-mesh, light settings): 82 s (bands at 19 k-points) and 95 s (bands at 24 k-points) on 16 vCPUs (AMD EPYC).", "BoltzTraP2, band interpolation and Boltzmann transport (10 atoms, 2 bands, 478 irreducible k-points): 4 s on 4 vCPUs (AMD EPYC).", "BoltzTraP2, band interpolation and search for valleys (10 atoms, 2 bands, 478 irreducible k-points): 3 s on 4 vCPUs (AMD EPYC).", "Together these used 76 vCPU-minutes."]}}